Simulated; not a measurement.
{"formula": "P", "space_group": "Pmna", "property": "orbital make-up of the electronic states", "method": {"name": "r²SCAN+rVV10, with Löwdin's projections of the states", "program": "our DFT code", "known_error": "In our tests on 61 crystals, our DFT code and VASP agreed within 0.05 eV on a centre and 1 point on a share nine times in ten, but another choice of orbitals often changes a share by 10 to 60% of itself, and typically moves a centre by 0.1 eV, or by 0.3 for an early metal's d and 0.7 for a metal's p."}, "notes": ["Our DFT code projects the states on free atoms' orbitals, made orthogonal by Löwdin's method, and our own script averages over energy, so counts and shares are approximate.", "A shell's centre is the mean energy of the middle 80% of its filled states, over all its element's atoms, and its marks are the means around their 10% and 90% points. Its count includes its share of the bonds, so a formally empty shell has one too.", "Energies are from the Fermi level, and states are counted down to −17 eV. A shell may have gaps between its marks, so its centre is a mean and needn't be a level. Weight in a distant band can pull a mark far out, and the centre too.", "Densities of states are of both spins, and are converged to about 5%, except beside narrow peaks and in dips. Those at the Fermi level are averaged over about 0.1 eV, so beside a steep edge they take in its tail.", "The rest of the states lies in shells that aren't named, such as most elements' outer s, or in no orbital, as between the atoms."], "caution": "The crystal's structure or ground state is in some doubt; see the notes after the results.", "values": {"filled_shells": {"P 3p": {"electrons_per_atom": 3.3, "centre_eV": -4.99, "lower_mark_eV": -11.3, "upper_mark_eV": -1.8}}, "states_at_the_fermi_level_per_eV_per_atom": 0.009, "mean_states_per_eV_per_atom_in_ranges_from_the_fermi_level": {"−1.5 to 0 eV": 0.15, "−0.3 to 0 eV": 0.015, "0 to 0.3 eV": 0.011, "0 to 1.5 eV": 0.26}, "shares_at_the_fermi_level_percent": {"P 3p": 83, "the rest": 17}, "states_at_the_fermi_level_per_eV_per_atom_of_its_element": {"P 3p": 0.007}}, "structure": {"cell": {"a": 3.294, "b": 5.676, "c": 4.47}, "sites": [["P", "4h", 0, 0.1871, 0.0852]], "relaxed_in": "r²SCAN+rVV10", "starting_structure": "a calculated one from the Alexandria database"}, "ground_state": {"method": "r²SCAN+rVV10", "program": "our DFT code", "energy_above_hull_meV_per_atom": 29, "magnetic_order": "none"}, "notes_on_the_results": {"notes": ["Within 1.5 eV of the Fermi level the density of states, per eV and atom and averaged over about 0.1 eV, is highest (0.61) at the upper end of that range. Within 1.5 eV of the Fermi level it is lowest (0.005) at +0.05 eV.", "The remaining notes are on the crystal's structure and ground state.", "The crystal lies 29 meV per atom above another structure of this formula, in space group P2/c.", "The ground state's bands, in r²SCAN+rVV10, touch or overlap only slightly, and that functional can close a real gap."]}, "run_times": {"this_property": ["Our DFT code, r²SCAN+rVV10 single point with density of states (4 atoms, 315 k-points, 3,600-point k-mesh for the density of states): 7 s on 16 vCPUs (AMD EPYC)."]}}